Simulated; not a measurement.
{"subject": "Diffusion of Rh along the coincidence interface of Mo(001) with TiN(001)", "series": ["Solutes and the host's own atoms diffusing along the coincidence interface of Mo(001) with TiN(001), in which the moving element changes", "Diffusion of Rh along interfaces of Mo (bcc), in which the liner or cap changes"], "method": "Plane-wave PAW r²SCAN, at a cutoff of 510 eV, with no spin–orbit coupling, zero-point energy, tunnelling or entropy. The periodic cell has 146 sites and one defect, 8.9 Å from its images. Its size is fixed, as are the atoms at its second interface, 15.0 Å away through the Mo and 8.6 Å on the other side. The perfect crystal's cell has 128 sites, and meshes that are about as dense. A learned potential proposed the defect's forms and the hops between them, some of several atoms at once, from 4.5 Å into the Mo, where heights are negative, to 1.0 Å beyond the interface. The guest wasn't tried on the sites of the TiN or inside that, where it may lie lower. An optimiser of ours then relaxed on r²SCAN's forces the forms that might be lowest, and the forms and saddles of the lowest routes, aiming at 0.03 eV/Å, on 5 k-points and with a Gaussian smearing of 0.25 eV. Those runs had no spin. It passed by those of the host's hops that the potential, corrected by the case's DFT results, put about 0.3 eV or more under their route's top. For some lesser hop it found only a path that stays under the route's top, and no saddle. Hops in which atoms pass from site to site in a ring round the cell were left out. Each relaxed hop was traced from end to end, in steps that move no atom by more than about 1 Å, so a short one may have no points but its ends and its top. No frequencies were calculated. Each energy is a single point on 33 k-points, with a search for lower electronic states, extrapolated from a smearing of 0.15 eV. There the program solves a few k-points and interpolates to the rest, and the search's trials take a coarser mesh. The other methods are such single points on r²SCAN's deciding structures, on 33 k-points, scaled to their own volume of Mo: PBEsol (480 eV, lengths × 0.9932) and RPBE (480 eV, lengths × 1.008). Lengths, charges and moments are r²SCAN's. A route is a chain of hops that carries Rh on without end, at least partly along the named direction, and its migration barrier is its highest point over that defect's lowest form. A guest and its vacancy or extra atom travel together, within about half the cell's width, so routes on which they part are left out. Each activation energy counts from the lowest state in its own cell, so where the interface binds the mover it can have a higher one than the crystal and still carry more. An activation energy adds the cost of forming that defect from the lowest state of Rh in the same cell, with the host's atoms taken from or given to the perfect crystal.", "known_errors": "In random cases without a gap, a second search, twice as hard and on another potential, changed the easiest direction's value by 0.03 eV on average (2% of the mean value), and by over 0.1 eV in 4 of 32, and the other direction's by 0.02 eV on average (1% of the mean value), and by over 0.1 eV in 3 of 32. In tests, mostly of metals' grain boundaries, a new search in a cell of about twice the area changed the easiest direction's value by 0.15 eV on average (8% of the mean value), and by over 0.1 eV in 7 of 12, and the other direction's by 0.13 eV on average (6% of the mean value), and by over 0.1 eV in 3 of 11. One ordered boundary or interface at 0 K isn't a real one, which is more disordered and has many routes.", "lab_check": "This sort missed its lab check, of activation energies along wires' interfaces. Differences between liners or caps were off by 0.39 eV, or 128% of their measured size. Real liners and caps are often amorphous, and ours are crystals.", "clean_interface": {"method": "r²SCAN", "surface_cells_of_wire_and_partner": [8, 9], "angle_between_their_shortest_lattice_vectors_deg": 45.0, "wire_strain_percent": 0, "partner_principal_strains_percent": [-0.7, -0.7], "wire_thickness_A": 15.0, "partner_thickness_A": 8.7, "wire_atoms_in_a_full_layer": 8, "wire_atoms_added_at_the_interface": 2, "wires_outer_layers": [{"atoms": 10, "spacing_from_the_partners_first_layer_A": 2.23}], "pairs_across_the_interface": {"Mo-N": {"shortest_A": 2.03, "within_2.7_A": {"pairs_per_nm2": 11.3, "mean_A": 2.19}}, "Mo-Ti": {"shortest_A": 2.56, "within_3.77_A": {"pairs_per_nm2": 46.6, "mean_A": 3.04}}}, "work_of_separation_J_m2": 2.38, "parted_face": "The faces keep the interface's own arrangement or number of atoms, so they aren't both perfect.", "work_of_adhesion_against_a_perfect_face_J_m2": 2.26, "work_of_parting_one_layer_within_the_wire_J_m2": 4.89, "found_by": "learned potentials' searches over translations and the number of the wire's atoms, with the lowest forms relaxed in r²SCAN. The orientation and termination were chosen, and the interface was kept sharp."}, "doubts": ["Some of these results are doubtful; see the notes after them."], "in_the_perfect_crystal": [{"defect": "Rh on a site", "searched": {"PET-MAD": {"starts": 5, "forms": 1}, "r²SCAN": {"forms": 1}}, "forms": [{"form": "A", "Rh": {"neighbours_A": {"Mo": [2.76, 2.76, 2.76, 2.76, 2.77, 2.77, 2.77, 2.77, 3.1, 3.1, 3.1, 3.11, 3.11, 3.11]}, "next_atom_beyond_those_A": 4.45, "Voronoi_volume_A3": 15.9, "from_the_nearest_Mo_site_A": 0.0, "Bader_charge_e": -0.96}, "over_the_lowest_form_eV": {"r²SCAN": 0.0}}], "lowest_form_over_the_lowest_state_of_Rh_here_eV": {"r²SCAN": 0.0, "PBEsol": 0.0, "RPBE": 0.0}}, {"defect": "Rh in place of Mo, with one Mo vacancy", "searched": {"PET-MAD": {"starts": 25, "forms": 6, "paths": 15}, "r²SCAN": {"forms": 2, "paths": 2, "further_tops_looked_at": 1}}, "forms": [{"form": "A", "Rh": {"neighbours_A": {"Mo": [2.73, 2.73, 2.73, 2.75, 2.76, 2.76, 2.76, 3.07, 3.08, 3.08, 3.13, 3.13, 3.13]}, "next_atom_beyond_those_A": 4.41, "Voronoi_volume_A3": 17.2, "from_the_nearest_Mo_site_A": 0.03, "Bader_charge_e": -0.92}, "emptiest_Mo_site_before_it_was_emptied": {"neighbours_A": {"Mo": [2.73, 2.73, 2.73, 2.73, 2.73, 2.73, 2.73, 2.73, 3.15, 3.15, 3.15, 3.15, 3.15, 3.15]}, "next_atom_beyond_those_A": 4.46, "Voronoi_volume_A3": 15.6}, "nearest_atom_to_that_site_now_A": 2.67, "Rh_to_that_A": 2.7, "over_the_lowest_form_eV": {"r²SCAN": 0.0}}, {"form": "B", "Rh": {"neighbours_A": {"Mo": [2.73, 2.73, 2.73, 2.73, 2.78, 2.78, 2.78, 2.78, 3.1, 3.1, 3.1, 3.11, 3.16]}, "next_atom_beyond_those_A": 4.4, "Voronoi_volume_A3": 16.2, "from_the_nearest_Mo_site_A": 0.03, "Bader_charge_e": -1.03}, "emptiest_Mo_site_before_it_was_emptied": {"neighbours_A": {"Mo": [2.73, 2.73, 2.73, 2.73, 2.73, 2.73, 2.73, 2.73, 3.15, 3.15, 3.15, 3.15, 3.15, 3.15]}, "next_atom_beyond_those_A": 4.46, "Voronoi_volume_A3": 15.6}, "nearest_atom_to_that_site_now_A": 2.71, "Rh_to_that_A": 3.12, "over_the_lowest_form_eV": {"r²SCAN": 0.4}}], "lowest_form_over_the_lowest_state_of_Rh_here_eV": {"r²SCAN": 2.57, "PBEsol": 2.52, "RPBE": 2.31}, "main_hops": [{"hop": 1, "between_forms": ["A", "A"], "atoms_that_move_A": [["Rh", 2.67]], "Rh_at_the_top": {"neighbours_A": {"Mo": [2.66, 2.66, 2.66, 2.66, 2.66, 2.66]}, "next_atom_beyond_those_A": 3.35, "Voronoi_volume_A3": 19.1, "Bader_charge_e": -0.73}, "top_over_its_two_ends_eV": {"r²SCAN": [0.95, 0.95]}, "top_over_the_lowest_form_eV": {"r²SCAN": 0.95}}, {"hop": 2, "between_forms": ["A", "B"], "atoms_that_move_A": [["Mo", 2.66]], "Mo_at_the_top": {"neighbours_A": {"Mo": [2.63, 2.63, 2.67, 2.68, 2.73], "Rh": [2.64]}, "next_atom_beyond_those_A": 3.27, "Voronoi_volume_A3": 19.2, "Bader_charge_e": 0.23}, "top_over_its_two_ends_eV": {"r²SCAN": [1.31, 0.91]}, "top_over_the_lowest_form_eV": {"r²SCAN": 1.31}}], "lowest_route_in_any_direction": {"hops_in_a_repeat": 5, "repeat_A": 2.74, "highest_hop": 2, "migration_barrier_eV": {"r²SCAN": 1.31, "PBEsol": 1.18, "RPBE": 1.15}}}, {"defect": "Rh as an interstitial, or on a site beside an interstitial Mo atom", "not_calculated": "The learned potential put this defect's forms, and any routes that it found, over 1 eV above another's."}], "at_the_interface": [{"defect": "Rh on a site", "searched": {"PET-MAD": {"starts": 29, "forms": 15}, "r²SCAN": {"forms": 1}}, "forms": [{"form": "A", "Rh": {"height_A": -1.67, "neighbours_A": {"Ti": [2.4], "Mo": [2.66, 2.66, 2.66, 2.66, 2.81, 2.81, 2.81, 2.81, 2.85]}, "next_atom_beyond_those_A": 3.39, "Voronoi_volume_A3": 15.2, "from_the_nearest_Mo_site_A": 0.16, "Bader_charge_e": -1.18}, "over_the_lowest_form_eV": {"r²SCAN": 0.0}}], "lowest_form_over_the_lowest_state_of_Rh_here_eV": {"r²SCAN": 0.0, "PBEsol": 0.0, "RPBE": 0.0}}, {"defect": "Rh in place of Mo, with one Mo vacancy", "searched": {"PET-MAD": {"starts": 197, "forms": 187, "paths": 1177}, "r²SCAN": {"forms": 17, "paths": 9, "further_tops_looked_at": 50}}, "forms": [{"form": "A", "Rh": {"height_A": -1.62, "neighbours_A": {"Ti": [2.38], "Mo": [2.61, 2.61, 2.62, 2.63, 2.84, 2.84, 2.87, 2.87, 2.88]}, "next_atom_beyond_those_A": 3.34, "Voronoi_volume_A3": 15.3, "from_the_nearest_Mo_site_A": 0.21, "Bader_charge_e": -1.11}, "emptiest_Mo_site_before_it_was_emptied": {"height_A": -0.82, "neighbours_A": {"N": [2.04]}, "next_atom_beyond_those_A": 2.52, "Voronoi_volume_A3": 15.1}, "nearest_atom_to_that_site_now_A": 1.55, "Rh_to_that_A": 4.71, "host_atoms_well_off_their_sites": 1, "over_the_lowest_form_eV": {"r²SCAN": 0.0}}, {"form": "B", "Rh": {"height_A": -1.52, "neighbours_A": {"Ti": [2.57], "Mo": [2.61, 2.65, 2.65, 2.7, 2.73, 2.86, 2.89, 2.99, 3.1], "N": [2.99]}, "next_atom_beyond_those_A": 3.32, "Voronoi_volume_A3": 16.0, "from_the_nearest_Mo_site_A": 0.73, "Bader_charge_e": -1.0}, "emptiest_Mo_site_before_it_was_emptied": {"height_A": -0.82, "neighbours_A": {"N": [2.04]}, "next_atom_beyond_those_A": 2.52, "Voronoi_volume_A3": 15.1}, "nearest_atom_to_that_site_now_A": 1.83, "Rh_to_that_A": 4.23, "host_atoms_well_off_their_sites": 1, "over_the_lowest_form_eV": {"r²SCAN": 1.37}}, {"form": "C", "Rh": {"height_A": -0.82, "neighbours_A": {"N": [2.05], "Mo": [2.42, 2.61, 2.72]}, "next_atom_beyond_those_A": 2.82, "Voronoi_volume_A3": 17.1, "from_the_nearest_Mo_site_A": 0.05, "Bader_charge_e": -0.81}, "emptiest_Mo_site_before_it_was_emptied": {"height_A": -1.19, "neighbours_A": {"N": [2.3], "Mo": [2.6, 2.61, 2.67, 2.67, 2.86], "Ti": [2.78]}, "next_atom_beyond_those_A": 3.15, "Voronoi_volume_A3": 16.3}, "nearest_atom_to_that_site_now_A": 2.42, "Rh_to_that_A": 2.57, "over_the_lowest_form_eV": {"r²SCAN": 2.24}}], "lowest_form_over_the_lowest_state_of_Rh_here_eV": {"r²SCAN": 0.69, "PBEsol": 0.79, "RPBE": 0.58}, "main_hops": [{"hop": 1, "between_forms": ["one that isn't listed", "one that isn't listed"], "atoms_that_move_A": [["Mo", 2.59]], "Mo_at_the_top": {"height_A": -1.35, "neighbours_A": {"Mo": [2.42, 2.45], "N": [2.65], "Ti": [2.69]}, "next_atom_beyond_those_A": 3.03, "Voronoi_volume_A3": 18.5, "Bader_charge_e": 0.01}, "top_over_the_lowest_form_eV": {"r²SCAN": 3.01}}, {"hop": 2, "between_forms": ["one that isn't listed", "one that isn't listed"], "atoms_that_move_A": [["Mo", 2.49], ["Rh", 1.47]], "Rh_at_the_top": {"height_A": -0.85, "neighbours_A": {"N": [2.09], "Mo": [2.44]}, "next_atom_beyond_those_A": 2.72, "Voronoi_volume_A3": 16.6, "Bader_charge_e": -0.86}, "top_over_the_lowest_form_eV": {"r²SCAN": 3.02}}, {"hop": 3, "between_forms": ["B", "C"], "atoms_that_move_A": [["Rh", 2.31], ["Mo", 1.79]], "Rh_at_the_top": {"height_A": -0.98, "neighbours_A": {"N": [2.32], "Mo": [2.42, 2.67, 2.69, 2.85, 2.88], "Ti": [2.47, 2.91]}, "next_atom_beyond_those_A": 3.0, "Voronoi_volume_A3": 15.7, "Bader_charge_e": -0.78}, "top_over_its_two_ends_eV": {"r²SCAN": [1.67, 0.8]}, "top_over_the_lowest_form_eV": {"r²SCAN": 3.04}}], "lowest_route_along_[010]": {"hops_in_a_repeat": 18, "repeat_A": {"[010]": 6.3, "[-100]": 6.3}, "highest_hop": 3, "migration_barrier_eV": {"r²SCAN": 3.04, "PBEsol": 2.87, "RPBE": 2.82}}, "lowest_route_along_[-100]": {"hops_in_a_repeat": 18, "repeat_A": {"[010]": 6.3, "[-100]": 6.3}, "highest_hop": 3, "migration_barrier_eV": {"r²SCAN": 3.04, "PBEsol": 2.87, "RPBE": 2.82}}}, {"defect": "Rh as an interstitial, or on a site beside an interstitial Mo atom", "searched": {"PET-MAD": {"starts": 260, "forms": 140, "paths": 1026}, "r²SCAN": {"forms": 19, "paths": 6, "further_tops_looked_at": 10}}, "forms": [{"form": "A", "Rh": {"height_A": -1.88, "neighbours_A": {"Mo": [2.4, 2.54, 2.55, 2.69, 2.7, 2.77, 2.78, 2.79, 2.79], "Ti": [2.95]}, "next_atom_beyond_those_A": 3.49, "Voronoi_volume_A3": 14.9, "from_the_nearest_Mo_site_A": 0.2, "Bader_charge_e": -1.15}, "Mo_atom_farthest_off_a_site": {"height_A": -1.94, "neighbours_A": {"Mo": [2.33, 2.43, 2.44, 2.57, 2.57, 2.78, 2.82, 2.84, 2.84], "Ti": [3.06]}, "next_atom_beyond_those_A": 3.71, "Voronoi_volume_A3": 13.7, "from_the_nearest_Mo_site_A": 1.28}, "Rh_to_that_A": 4.02, "host_atoms_well_off_their_sites": 2, "over_the_lowest_form_eV": {"r²SCAN": 0.0}}, {"form": "B", "Rh": {"height_A": -1.88, "neighbours_A": {"Mo": [2.39, 2.55, 2.55, 2.69, 2.69, 2.77, 2.78, 2.79, 2.79], "Ti": [2.95]}, "next_atom_beyond_those_A": 3.51, "Voronoi_volume_A3": 14.8, "from_the_nearest_Mo_site_A": 0.19, "Bader_charge_e": -1.15}, "Mo_atom_farthest_off_a_site": {"height_A": -1.94, "neighbours_A": {"Mo": [2.33, 2.44, 2.44, 2.57, 2.57, 2.78, 2.82, 2.84, 2.84], "Ti": [3.07]}, "next_atom_beyond_those_A": 3.7, "Voronoi_volume_A3": 13.7, "from_the_nearest_Mo_site_A": 1.29}, "Rh_to_that_A": 4.03, "host_atoms_well_off_their_sites": 2, "over_the_lowest_form_eV": {"r²SCAN": 0.03}}, {"form": "C", "Rh": {"height_A": -0.63, "neighbours_A": {"N": [2.0]}, "next_atom_beyond_those_A": 2.4, "Voronoi_volume_A3": 14.5, "from_the_nearest_Mo_site_A": 1.14, "Bader_charge_e": -0.83}, "Mo_atom_farthest_off_a_site": {"height_A": -1.93, "neighbours_A": {"Rh": [2.4], "Mo": [2.41, 2.44, 2.57, 2.63, 2.74, 2.8, 2.84, 2.89], "Ti": [3.03]}, "next_atom_beyond_those_A": 3.71, "Voronoi_volume_A3": 13.9, "from_the_nearest_Mo_site_A": 1.27}, "Rh_to_that_A": 2.4, "host_atoms_well_off_their_sites": 1, "over_the_lowest_form_eV": {"r²SCAN": 0.68}}, {"form": "D", "Rh": {"height_A": -0.56, "neighbours_A": {"N": [1.98]}, "next_atom_beyond_those_A": 2.4, "Voronoi_volume_A3": 13.3, "from_the_nearest_Mo_site_A": 0.69, "Bader_charge_e": -0.96}, "Mo_atom_farthest_off_a_site": {"height_A": -1.85, "neighbours_A": {"Mo": [2.37, 2.47, 2.62, 2.7, 2.74, 2.89, 2.9, 2.93], "Rh": [2.4], "Ti": [3.06]}, "next_atom_beyond_those_A": 3.48, "Voronoi_volume_A3": 14.7, "from_the_nearest_Mo_site_A": 1.73}, "Rh_to_that_A": 2.4, "host_atoms_well_off_their_sites": 1, "over_the_lowest_form_eV": {"r²SCAN": 0.89}}], "lowest_form_over_the_lowest_state_of_Rh_here_eV": {"r²SCAN": 2.79, "PBEsol": 2.58, "RPBE": 2.55}, "main_hops": [{"hop": 1, "between_forms": ["C", "D"], "atoms_that_move_A": [["Rh", 3.13], ["Mo", 1.72], ["Mo", 0.82]], "Rh_at_the_top": {"height_A": -0.64, "neighbours_A": {"N": [2.07], "Mo": [2.39, 2.42, 2.76], "Ti": [2.44, 2.6]}, "next_atom_beyond_those_A": 2.95, "Voronoi_volume_A3": 14.6, "Bader_charge_e": -0.73}, "top_over_its_two_ends_eV": {"r²SCAN": [1.46, 1.25]}, "top_over_the_lowest_form_eV": {"r²SCAN": 2.14}}], "lowest_route_along_[010]": {"highest_hop": 1, "migration_barrier_eV": {"r²SCAN": 2.14, "PBEsol": 2.22, "RPBE": 1.99}}, "lowest_route_along_[-100]": {"highest_hop": 1, "migration_barrier_eV": {"r²SCAN": 2.14, "PBEsol": 2.22, "RPBE": 1.99}}}], "result": {"in the perfect crystal": {"carried_in_r²SCAN_by": "Rh in place of Mo, with one Mo vacancy", "activation_energy_eV": {"r²SCAN": 3.88, "PBEsol": 3.71, "RPBE": 3.46}}, "along [010]": {"carried_in_r²SCAN_by": "Rh in place of Mo, with one Mo vacancy", "activation_energy_eV": {"r²SCAN": 3.73, "PBEsol": 3.67, "RPBE": 3.4}}, "along [-100]": {"carried_in_r²SCAN_by": "Rh in place of Mo, with one Mo vacancy", "activation_energy_eV": {"r²SCAN": 3.73, "PBEsol": 3.67, "RPBE": 3.4}}, "segregation_energy_eV_negative_if_bound": {"r²SCAN": -2.61, "PBEsol": -2.4, "RPBE": -2.33}, "easiest_top_over_the_lowest_state_in_the_perfect_crystal_eV": {"r²SCAN": 1.11, "PBEsol": 1.27, "RPBE": 1.07}, "easiest_direction_less_the_perfect_crystal_eV": {"r²SCAN": -0.15, "PBEsol": -0.04, "RPBE": -0.06}, "agreement": "In r²SCAN and RPBE the activation energy is lower along the interface. In PBEsol the difference is within 0.05 eV of zero. They span 0.11 eV, or 73% of the largest.", "with_the_segregation_energy_counted": {"about": "That difference plus the segregation energy is the change in the activation energy of the flux of Rh, while it's dilute and in equilibrium with the perfect crystal. A strongly bound one soon fills its sites, and then gains less.", "easiest_direction_less_the_perfect_crystal_eV": {"r²SCAN": -2.76, "PBEsol": -2.44, "RPBE": -2.39}, "agreement": "The methods agree on the sign. In r²SCAN, PBEsol and RPBE that flux has a lower activation energy along the interface. They span 0.37 eV, or 13% of the largest."}, "log10_rates": {"about": "The common logarithm of (kT/h) exp(−E/kT), per second, with that activation energy as E. The prefactor is assumed, and entropies and correlation are left out, so it may be off by a few powers of ten.", "at_100_C": {"easiest direction": {"r²SCAN": -37.5, "PBEsol": -36.7, "RPBE": -33.0, "spread": 4.5}, "perfect crystal": {"r²SCAN": -39.5, "PBEsol": -37.2, "RPBE": -33.8, "spread": 5.7}}, "at_400_C": {"easiest direction": {"r²SCAN": -14.8, "PBEsol": -14.3, "RPBE": -12.3, "spread": 2.5}, "perfect crystal": {"r²SCAN": -15.9, "PBEsol": -14.6, "RPBE": -12.8, "spread": 3.1}}}}, "structures": {"of": "Rh in place of Mo, with one Mo vacancy, at the interface, relaxed in r²SCAN", "cell_A": [[6.3013, 6.3013, 0.0], [-6.3013, 6.3013, 0.0], [-0.3913, -0.3913, 23.6406]], "interface_at_z_A": 11.82, "symbols": "Ti N Ti N Ti N Ti N Ti N Ti N Ti N Ti N Ti N Mo Mo Mo Mo Mo Mo Mo Mo Ti N Ti N Ti N Ti N Ti N Ti N Ti N Ti N Ti N Ti N Ti N Ti N Ti N Ti N Ti N Ti N Ti N Ti N Ti N Ti N Ti N Ti N Ti N Ti N Ti N Ti N Ti N Mo Mo Mo Mo Mo Mo Mo Mo Mo Mo Mo Mo Mo Mo Mo Mo Mo Mo Mo Mo Mo Mo Mo Mo Mo Mo Mo Mo Mo Mo Mo Mo Mo Mo Mo Mo Mo Mo Mo Mo Mo Mo Mo Mo Mo Mo Mo Mo Mo Mo Mo Mo Mo Mo Mo Mo Mo Mo Mo Mo Mo Mo Mo Mo Rh", "lowest_form_A": [[6.43, -4.07, 19.22], [6.33, -6.25, 19.46], [2.11, 0.07, 19.35], [2.19, -2.01, 19.34], [4.27, -2.09, 19.35], [4.25, -4.17, 19.46], [10.57, 0.07, 19.35], [10.54, -2.02, 19.36], [6.41, 4.2, 19.25], [6.34, 2.15, 19.35], [8.4, 2.21, 19.25], [8.48, 0.04, 19.36], [8.42, -2.08, 19.26], [2.19, 2.15, 19.35], [4.27, 2.18, 19.27], [4.27, 0.07, 19.15], [6.38, 0.07, 19.27], [6.35, -2.0, 19.35], [5.86, 5.15, 21.56], [5.78, -4.72, 21.58], [9.35, 1.66, 21.56], [2.71, -1.48, 21.5], [2.71, 1.81, 21.5], [9.28, -1.22, 21.51], [6.01, -1.49, 21.5], [6.02, 1.83, 21.51], [6.36, 2.16, 12.58], [6.38, 0.04, 12.78], [8.46, 0.07, 12.92], [8.48, -2.01, 12.92], [4.27, 4.26, 12.92], [4.23, 2.18, 12.77], [4.32, 0.12, 12.95], [4.27, -2.05, 13.01], [6.41, -2.08, 12.96], [6.36, -4.14, 12.84], [8.41, -4.09, 12.97], [2.15, 0.07, 13.01], [2.09, -2.11, 12.96], [8.49, 2.14, 12.79], [4.3, -4.19, 12.97], [10.56, 0.06, 13.01], [6.31, -6.2, 12.97], [6.34, 4.29, 12.79], [6.37, 0.08, 15.0], [6.36, -2.02, 15.05], [8.47, -2.03, 15.06], [2.17, 2.17, 15.05], [4.28, 2.17, 15.0], [4.26, 0.06, 15.02], [4.26, -2.04, 15.02], [4.25, -4.14, 15.07], [6.36, -4.14, 15.07], [0.06, 0.05, 15.07], [2.16, 0.06, 15.02], [2.16, -2.04, 15.04], [8.44, 2.16, 15.04], [8.46, 0.06, 15.03], [10.54, 0.05, 15.08], [10.56, -2.04, 15.03], [6.36, 4.24, 15.04], [6.36, 2.16, 14.99], [6.34, -2.02, 17.17], [6.36, -4.14, 17.17], [2.18, 2.14, 17.17], [2.15, 0.06, 17.2], [4.25, 0.05, 17.18], [4.26, -2.05, 17.2], [4.26, -4.16, 17.23], [10.56, 0.07, 17.23], [6.34, -6.24, 17.23], [6.36, 4.26, 17.16], [2.18, -2.02, 17.17], [8.46, 2.16, 17.16], [8.48, 0.06, 17.19], [8.46, -2.04, 17.18], [10.56, -2.01, 17.19], [4.26, 2.17, 17.16], [6.35, 2.15, 17.18], [6.37, 0.06, 17.16], [1.26, 0.19, 23.04], [7.54, -2.96, 23.02], [4.39, -2.94, 23.04], [4.38, 0.19, 22.97], [4.39, 3.32, 23.0], [10.68, 0.18, 23.2], [7.52, 0.19, 23.0], [7.53, 3.33, 23.03], [3.21, 2.15, 1.0], [9.49, -1.01, 1.0], [6.35, -0.98, 1.0], [6.34, 2.15, 1.0], [6.36, 5.29, 1.02], [6.36, -4.14, 1.02], [9.49, 2.16, 1.02], [3.21, -0.99, 1.0], [4.78, 3.72, 2.56], [11.08, 0.58, 2.64], [7.92, 0.58, 2.56], [7.93, 3.73, 2.58], [1.63, 0.58, 2.56], [7.93, -2.57, 2.58], [4.78, -2.56, 2.56], [4.78, 0.58, 2.55], [9.5, 2.15, 4.18], [3.2, -1.0, 4.18], [6.35, 5.3, 4.18], [6.35, -4.15, 4.17], [6.35, -0.99, 4.17], [6.35, 2.15, 4.17], [3.2, 2.15, 4.17], [9.5, -1.0, 4.16], [4.77, -2.57, 5.73], [4.77, 0.57, 5.76], [1.63, 0.57, 5.73], [7.92, -2.58, 5.77], [7.93, 0.57, 5.73], [7.93, 3.73, 5.77], [4.77, 3.73, 5.74], [11.07, 0.57, 5.79], [6.37, -0.99, 7.34], [6.35, 2.15, 7.32], [3.21, 2.17, 7.34], [9.5, -1.0, 7.32], [9.49, 2.12, 7.35], [3.2, -1.0, 7.35], [6.32, 5.29, 7.35], [6.34, -4.16, 7.31], [7.93, 0.56, 8.86], [8.01, 3.81, 9.01], [4.76, 3.73, 8.86], [11.04, 0.55, 9.05], [4.89, -2.69, 8.78], [4.7, 0.5, 9.0], [1.5, 0.69, 8.78], [7.93, -2.57, 9.01], [9.19, 2.09, 10.59], [2.27, -0.07, 11.02], [6.29, 5.0, 10.59], [6.33, -4.17, 10.56], [6.4, -0.66, 10.6], [3.54, 2.2, 10.6], [4.13, -1.92, 11.02], [9.41, -1.09, 10.44], [6.35, 2.16, 10.2]], "top_of_the_easiest_route_A": [[6.43, -4.07, 19.22], [6.33, -6.25, 19.46], [2.11, 0.07, 19.35], [2.19, -2.01, 19.34], [4.27, -2.09, 19.35], [4.25, -4.17, 19.46], [10.57, 0.07, 19.35], [10.54, -2.02, 19.36], [6.41, 4.2, 19.25], [6.34, 2.15, 19.35], [8.4, 2.21, 19.25], [8.48, 0.04, 19.36], [8.42, -2.08, 19.26], [2.19, 2.15, 19.35], [4.27, 2.18, 19.27], [4.27, 0.07, 19.15], [6.38, 0.07, 19.27], [6.35, -2.0, 19.35], [5.86, 5.15, 21.56], [5.78, -4.72, 21.58], [9.35, 1.66, 21.56], [2.71, -1.48, 21.5], [2.71, 1.81, 21.5], [9.28, -1.22, 21.51], [6.01, -1.49, 21.5], [6.02, 1.83, 21.51], [6.34, 2.29, 12.86], [6.33, 0.16, 12.92], [8.4, 0.11, 12.92], [8.38, -1.98, 12.94], [4.23, 4.28, 12.94], [4.19, 2.25, 12.85], [4.29, 0.19, 12.98], [4.25, -1.99, 12.97], [6.28, -2.02, 13.0], [6.31, -4.13, 12.84], [8.36, -4.04, 12.94], [2.13, 0.11, 13.02], [2.14, -2.07, 12.94], [8.48, 2.19, 12.82], [4.28, -4.13, 12.94], [10.5, 0.05, 12.88], [6.27, -6.19, 12.94], [6.34, 4.33, 12.79], [6.34, 0.13, 15.02], [6.33, -2.0, 15.06], [8.43, -2.0, 15.08], [2.13, 2.2, 15.05], [4.22, 2.21, 15.02], [4.24, 0.1, 15.04], [4.23, -2.01, 15.02], [4.23, -4.12, 15.05], [6.33, -4.12, 15.08], [0.03, 0.08, 15.05], [2.13, 0.09, 15.02], [2.14, -2.01, 15.04], [8.45, 2.19, 15.03], [8.43, 0.1, 15.03], [10.52, 0.07, 15.05], [10.53, -2.0, 15.04], [6.34, 4.29, 15.02], [6.34, 2.2, 15.02], [6.32, -2.01, 17.18], [6.34, -4.13, 17.17], [2.16, 2.16, 17.18], [2.13, 0.08, 17.2], [4.23, 0.07, 17.19], [4.24, -2.04, 17.19], [4.24, -4.15, 17.22], [10.55, 0.08, 17.21], [6.33, -6.23, 17.23], [6.35, 4.28, 17.16], [2.16, -2.0, 17.18], [8.45, 2.18, 17.16], [8.48, 0.08, 17.2], [8.45, -2.02, 17.18], [10.55, -1.99, 17.19], [4.25, 2.19, 17.17], [6.34, 2.17, 17.18], [6.35, 0.08, 17.17], [1.28, 0.17, 23.04], [7.56, -2.98, 23.01], [4.41, -2.96, 23.04], [4.4, 0.16, 22.96], [4.41, 3.3, 23.0], [10.7, 0.16, 23.2], [7.54, 0.17, 23.0], [7.55, 3.31, 23.02], [3.25, 2.11, 0.99], [9.53, -1.05, 1.0], [6.39, -1.03, 0.99], [6.38, 2.1, 1.0], [6.4, 5.24, 1.01], [6.4, -4.18, 1.01], [9.52, 2.12, 1.02], [3.24, -1.03, 1.0], [4.83, 3.66, 2.55], [11.13, 0.51, 2.62], [7.97, 0.51, 2.56], [7.98, 3.66, 2.57], [1.68, 0.51, 2.56], [7.98, -2.64, 2.56], [4.83, -2.63, 2.57], [4.83, 0.52, 2.54], [9.56, 2.07, 4.18], [3.27, -1.08, 4.18], [6.42, 5.21, 4.17], [6.42, -4.24, 4.15], [6.42, -1.08, 4.17], [6.42, 2.06, 4.18], [3.28, 2.07, 4.16], [9.57, -1.08, 4.17], [4.85, -2.68, 5.74], [4.86, 0.46, 5.74], [1.71, 0.46, 5.7], [8.02, -2.68, 5.71], [8.01, 0.47, 5.74], [8.01, 3.62, 5.77], [4.87, 3.62, 5.74], [11.16, 0.47, 5.76], [6.47, -1.14, 7.31], [6.47, 1.99, 7.37], [3.34, 2.03, 7.3], [9.63, -1.12, 7.34], [9.58, 2.03, 7.36], [3.28, -1.14, 7.36], [6.43, 5.15, 7.33], [6.46, -4.26, 7.26], [8.02, 0.38, 8.92], [8.06, 3.63, 9.02], [4.96, 3.57, 8.9], [14.2, 0.56, 8.74], [5.01, -2.82, 8.83], [4.75, 0.29, 8.92], [8.18, -2.76, 8.8], [9.14, 2.02, 10.64], [2.32, -0.06, 11.02], [6.36, 4.82, 10.64], [6.47, -4.35, 10.55], [6.26, 0.71, 10.78], [3.7, 2.22, 10.67], [11.19, 0.5, 8.91], [4.2, -1.73, 10.9], [9.96, -0.79, 10.58], [7.44, -1.68, 10.84]]}, "notes_on_the_results": {"doubts": ["For Rh as an interstitial, or on a site beside an interstitial Mo atom, at the interface: at its highest point in either direction the two sides have sheared by 0.5 Å, which one defect couldn't do to a wide interface, so that barrier may depend on the cell's width."]}, "run_times": ["search for forms and paths on the learned potential PET-MAD, 32 runs (127 to 147 atoms): 2 to 4,445 s each on 8 vCPUs (AMD EPYC 9755).", "search for forms and paths on the learned potential PET-MAD, 2 runs (145 to 147 atoms): 3,829 to 8,938 s each on 16 vCPUs (AMD EPYC 9755).", "force constants on the learned potential PET-MAD, from which DFT's optimiser starts, 21 runs (145 to 147 atoms): 48 to 279 s each on 8 vCPUs (AMD EPYC 9755).", "r²SCAN relaxations of forms, paths and saddles in the DFT code, 30 runs (145 to 147 atoms): 15 to 282 s each on one H100.", "r²SCAN single point, with a search for lower electronic states, in the DFT code, 17 runs (127 to 147 atoms): 38 to 65 s each on one H100.", "PBEsol stresses of the perfect crystal, for its lattice, in the DFT code (1 atoms): 5 s on 16 vCPUs (AMD EPYC).", "PBEsol single point, with a search for lower electronic states, in the DFT code, 10 runs (127 to 147 atoms): 26 to 76 s each on one H100.", "RPBE stresses of the perfect crystal, for its lattice, in the DFT code (1 atoms): 4 s on 16 vCPUs (AMD EPYC).", "RPBE single point, with a search for lower electronic states, in the DFT code, 10 runs (127 to 147 atoms): 19 to 41 s each on one H100.", "r²SCAN single point, with a search for lower electronic states, in the DFT code (146 atoms): 46 s on one H200.", "PBEsol single point, with a search for lower electronic states, in the DFT code (146 atoms): 37 s on one H200.", "RPBE single point, with a search for lower electronic states, in the DFT code (146 atoms): 33 s on one H200.", "r²SCAN relaxations of forms, paths and saddles in the DFT code, 5 runs (127 to 128 atoms): 455 to 1,523 s each on 8 vCPUs (AMD EPYC 9755).", "r²SCAN single point, with a search for lower electronic states, in the DFT code (128 atoms): 387 s on 16 vCPUs (AMD EPYC).", "PBEsol single point, with a search for lower electronic states, in the DFT code (128 atoms): 217 s on 16 vCPUs (AMD EPYC).", "RPBE single point, with a search for lower electronic states, in the DFT code (128 atoms): 160 s on 16 vCPUs (AMD EPYC)."]}